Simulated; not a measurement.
{"material": "amorphous SiO₂/largely crystalline HfO₂ with an oxide layer of Tl", "family": "dipole layers between amorphous silica and largely crystalline hafnia", "design": {"dopant": "Tl", "codopant": null, "share": 50}, "added_cations_1e14_per_cm2": {"Tl": 7.26}, "method": "Learned potentials made this structure. NEP89 quenched the two films, and PET-MAD relaxed them, and then, with every mass set to 25 u, melted the middle of the stack at 5000 K, held it at 3200 K for 4.5 ps, cooled it to 1400 K in 9 ps and then to 100 K, and relaxed it. r²SCAN at 500 eV (PAW, Γ point, dipole correction) then relaxed it for up to 12 steps, towards 0.12 eV/Å. Atoms tagged 0 stayed where the potentials put them, and those tagged 2 moved as one body. The undoped stacks' and crystalline oxides' values were calculated beforehand in the DFT code, with the same PAW files. A threshold shift is the vacuum step of a blank, which is the same stack with a layer of HfO₂, less this stack's.", "check_against_measurements": "This method missed its check: for six elements, differences between mean shifts were 0.32 V off, where 0.25 was allowed and predicting no change gives 0.44. That supports a large change's direction, and not its size. The other quantities are unchecked. No measured shift was compared for Tl.", "limits": "There is no silicon channel, gate metal or fixed charge, and the layer was put at the interface by hand. The potentials have no explicit long-range electrostatics. PET-MAD's energies favour large dipoles more than r²SCAN's do, so it probably exaggerates differences between layers. The slab's free faces can set its gap. The melt's height is fixed by an assumed volume for each oxide, which the added thickness mostly repeats.", "note": "This is one small glass. Its step scatters from glass to glass by 0.6 to 1.2 V, depending on the layer, so only the mean of many is a prediction. A state's shares are as the DFT code divides it among the atoms, and another division would give other shares.", "zero_of_the_shifts": "The blank only adds HfO₂ to HfO₂, which should shift nothing, yet its vacuum step lies 0.26 ± 0.05 V from that of the stack with no layer, for an unknown cause. So the zero of these shifts is unsure by about that much, and those from the blank were mostly more negative than the measured ones.", "threshold_shift_of_all_cells_V": {"mean": -1.111, "standard_error": 0.082, "cells": 122, "mean_from_the_stack_with_no_layer": -0.859}, "r2SCAN": {"vacuum_step_hafnia_less_silica_eV": 0.253, "slab_gap_eV": 2.671, "highest_filled_state_shares": {"Si": 0.0, "O": 0.55, "Hf": 0.03, "Tl": 0.41}, "lowest_empty_state_shares": {"Si": 0.01, "O": 0.25, "Hf": 0.02, "Tl": 0.72}, "threshold_shift_V": -1.649, "largest_force_left_eV_per_angstrom": 0.102, "dopants": {"Tl": {"effective_coordination_number": 3.09, "oxygen_bond_angstrom": 2.542, "share_of_its_oxygens_on_Si": 0.5, "share_of_its_oxygens_on_Hf": 0.5}}, "Si_O_Si_bridges": 47, "oxygens_on_one_Si": 2, "O_O_bonds": 0}, "structure_from_the_learned_potentials": {"cell_angstrom": [10.5, 10.5, 29.0], "elements": "Si O O Si O O O O O O O O O O Si O O O O Si O Si O Si O O O Si O O Si O Si Si O O O O O Si O O Si Si Si Si Si O O O O O O Si Si O O O Si Si Si Si O O O O O O Si Si O O O O Hf O O Hf Hf O O Hf O O O O O Hf Hf O O Hf Hf O O Hf O O O O O Hf O O O Hf Hf Hf O O Hf O O O Hf O O O O O O O O Hf O Hf Hf Hf Hf O O O O O O O O Hf Hf Hf Hf O O O Tl Tl Tl Tl Tl O Tl Tl O Tl O O", "tags": "100111110011010010000000101011011001100100010100000110010011110011111001221221222221111112221121211121212221121212221122112211212111221212221111111111111111", "positions_angstrom": [[5.367, 5.096, 9.841], [6.033, 1.217, 6.248], [3.886, 8.082, 8.564], [2.977, 3.252, 11.009], [2.499, 0.892, 14.412], [0.584, 8.976, 11.748], [10.342, 0.299, 9.803], [6.828, 4.483, 10.339], [4.447, 2.524, 7.974], [1.002, 2.716, 5.211], [3.368, 2.553, 12.407], [7.689, 2.132, 11.197], [8.086, 0.843, 7.933], [1.429, 7.794, 9.659], [3.244, 1.565, 8.504], [6.092, 9.52, 7.78], [1.559, 4.021, 11.259], [9.304, 9.105, 7.982], [6.905, 5.936, 5.976], [1.547, 9.244, 5.815], [5.449, 5.414, 8.227], [9.769, 4.477, 8.443], [0.288, 3.91, 7.343], [2.596, 6.413, 5.938], [6.575, 0.034, 12.337], [10.462, 9.365, 5.535], [7.95, 10.103, 10.17], [6.982, 0.121, 6.95], [4.417, 5.742, 13.105], [4.126, 4.188, 10.34], [2.14, 1.703, 5.826], [0.523, 6.401, 11.799], [4.436, 6.904, 12.083], [4.805, 9.402, 8.751], [7.857, 9.764, 5.882], [8.909, 3.322, 9.187], [2.943, 7.539, 11.747], [8.753, 5.523, 7.753], [1.642, 5.239, 5.34], [2.779, 1.077, 12.881], [5.622, 3.816, 6.075], [9.032, 7.354, 5.919], [8.516, 5.862, 6.189], [7.862, 0.552, 11.52], [4.952, 2.414, 6.424], [0.2, 0.022, 11.423], [9.152, 8.893, 6.347], [4.192, 6.049, 5.918], [2.104, 0.169, 5.274], [2.278, 7.878, 5.233], [9.487, 4.816, 5.328], [2.766, 2.04, 9.944], [1.388, 0.927, 11.972], [5.515, 5.344, 6.591], [2.284, 7.912, 8.315], [5.274, 9.548, 10.278], [2.138, 6.531, 7.493], [2.01, 1.713, 7.462], [9.0, 10.404, 8.936], [1.42, 7.67, 11.27], [0.263, 4.959, 11.107], [8.147, 3.558, 10.606], [3.814, 0.082, 8.342], [1.738, 9.137, 7.418], [0.073, 5.319, 9.543], [9.297, 4.308, 11.548], [5.213, 6.51, 10.637], [3.884, 10.5, 12.32], [5.212, 9.737, 11.887], [0.465, 4.179, 5.753], [3.65, 2.209, 5.476], [5.298, 8.253, 12.538], [7.294, 10.143, 23.723], [2.046, 3.132, 23.74], [7.592, 8.38, 19.612], [2.047, 10.136, 23.728], [4.49, 6.629, 23.789], [2.331, 8.368, 19.632], [5.919, 3.132, 22.249], [9.734, 3.136, 23.786], [7.294, 3.139, 23.716], [0.674, 10.137, 22.256], [9.736, 6.639, 23.78], [0.931, 4.834, 18.186], [10.298, 10.139, 16.269], [6.175, 10.182, 20.133], [3.443, 3.135, 19.963], [4.87, 3.137, 18.541], [7.56, 4.9, 19.615], [2.046, 6.639, 23.739], [4.49, 3.127, 23.784], [0.676, 3.138, 22.265], [2.335, 4.926, 19.634], [8.712, 6.606, 19.742], [10.059, 4.886, 21.971], [4.887, 10.148, 18.568], [2.082, 8.384, 21.777], [0.943, 10.148, 20.056], [5.046, 6.631, 16.254], [6.247, 1.375, 18.071], [7.331, 8.386, 21.772], [10.182, 6.617, 18.276], [10.057, 8.388, 21.965], [0.952, 6.64, 20.09], [2.086, 4.889, 21.784], [8.589, 8.387, 23.354], [3.338, 1.379, 23.362], [7.592, 1.392, 19.637], [3.46, 6.651, 19.751], [7.332, 4.894, 21.767], [2.327, 1.375, 19.662], [4.489, 10.129, 23.787], [8.964, 8.437, 18.072], [9.735, 10.137, 23.779], [8.585, 1.387, 23.35], [7.329, 1.387, 21.765], [0.972, 1.478, 18.16], [6.203, 6.627, 20.038], [10.058, 1.39, 21.966], [4.803, 1.38, 21.965], [3.764, 1.38, 18.125], [3.729, 4.792, 18.076], [4.808, 4.883, 21.974], [3.338, 8.379, 23.362], [6.159, 3.097, 20.112], [4.94, 6.609, 18.239], [8.586, 4.886, 23.354], [10.192, 10.151, 18.314], [5.92, 10.133, 22.254], [0.936, 3.127, 20.163], [3.464, 10.135, 19.988], [0.984, 8.355, 18.128], [2.082, 1.392, 21.777], [4.806, 8.38, 21.971], [8.944, 4.751, 18.006], [7.296, 6.638, 23.733], [8.705, 3.14, 19.967], [0.677, 6.637, 22.262], [5.925, 6.633, 22.259], [3.341, 4.88, 23.367], [10.186, 3.151, 18.579], [8.96, 1.5, 18.014], [6.215, 4.785, 18.129], [9.999, 6.714, 16.244], [8.471, 5.051, 15.624], [7.619, 1.357, 15.943], [1.572, 8.406, 15.677], [0.644, 1.793, 15.476], [7.935, 7.3, 10.283], [6.218, 8.494, 18.143], [5.073, 8.733, 15.453], [4.736, 4.559, 15.128], [9.303, 0.341, 12.24], [8.579, 8.543, 15.642], [8.688, 10.182, 19.809], [3.724, 8.515, 18.041]]}, "structure_after_r2SCAN": {"cell_angstrom": [10.5, 10.5, 29.0], "elements": "Si O O Si O O O O O O O O O O Si O O O O Si O Si O Si O O O Si O O Si O Si Si O O O O O Si O O Si Si Si Si Si O O O O O O Si Si O O O Si Si Si Si O O O O O O Si Si O O O O Hf O O Hf Hf O O Hf O O O O O Hf Hf O O Hf Hf O O Hf O O O O O Hf O O O Hf Hf Hf O O Hf O O O Hf O O O O O O O O Hf O Hf Hf Hf Hf O O O O O O O O Hf Hf Hf Hf O O O Tl Tl Tl Tl Tl O Tl Tl O Tl O O", "tags": "100111110011010010000000101011011001100100010100000110010011110011111001221221222221111112221121211121212221121212221122112211212111221212221111111111111111", "positions_angstrom": [[5.387, 5.144, 9.85], [6.033, 1.217, 6.248], [3.886, 8.082, 8.564], [2.986, 3.286, 10.996], [2.448, 0.973, 14.399], [0.622, 8.988, 11.778], [10.315, 0.266, 9.82], [6.818, 4.5, 10.37], [4.447, 2.524, 7.974], [1.002, 2.716, 5.211], [3.379, 2.569, 12.383], [7.706, 2.156, 11.215], [8.086, 0.843, 7.933], [1.475, 7.798, 9.686], [3.244, 1.565, 8.504], [6.092, 9.52, 7.78], [1.576, 4.056, 11.288], [9.304, 9.105, 7.982], [6.905, 5.936, 5.976], [1.547, 9.244, 5.815], [5.449, 5.414, 8.227], [9.769, 4.477, 8.443], [0.288, 3.91, 7.343], [2.596, 6.413, 5.938], [6.55, 0.079, 12.335], [10.462, 9.365, 5.535], [7.906, 10.127, 10.171], [6.982, 0.121, 6.95], [4.69, 5.791, 13.1], [4.132, 4.226, 10.337], [2.14, 1.703, 5.826], [0.488, 6.413, 11.801], [4.462, 6.932, 12.064], [4.805, 9.402, 8.751], [7.857, 9.764, 5.882], [8.902, 3.333, 9.193], [2.921, 7.47, 11.835], [8.753, 5.523, 7.753], [1.642, 5.239, 5.34], [2.748, 1.121, 12.867], [5.622, 3.816, 6.075], [9.032, 7.354, 5.919], [8.516, 5.862, 6.189], [7.85, 0.567, 11.508], [4.952, 2.414, 6.424], [0.184, 0.019, 11.431], [9.152, 8.893, 6.347], [4.192, 6.049, 5.918], [2.104, 0.169, 5.274], [2.278, 7.878, 5.233], [9.487, 4.816, 5.328], [2.76, 2.077, 9.928], [1.36, 0.96, 11.956], [5.515, 5.344, 6.591], [2.284, 7.912, 8.315], [5.225, 9.608, 10.279], [2.138, 6.531, 7.493], [2.01, 1.713, 7.462], [8.964, 10.369, 8.953], [1.422, 7.664, 11.294], [0.262, 4.967, 11.098], [8.14, 3.585, 10.609], [3.814, 0.082, 8.342], [1.738, 9.137, 7.418], [0.124, 5.283, 9.528], [9.302, 4.321, 11.55], [5.172, 6.563, 10.607], [3.836, 10.514, 12.326], [5.183, 9.799, 11.875], [0.465, 4.179, 5.753], [3.65, 2.209, 5.476], [5.284, 8.311, 12.527], [7.378, 10.617, 23.586], [2.13, 3.606, 23.604], [7.65, 8.849, 19.472], [2.13, 10.61, 23.592], [4.573, 7.103, 23.653], [2.404, 8.85, 19.503], [6.002, 3.606, 22.112], [9.817, 3.61, 23.65], [7.377, 3.613, 23.58], [0.757, 10.611, 22.12], [9.819, 7.113, 23.644], [0.99, 5.302, 18.058], [10.335, 10.588, 16.126], [6.261, 10.649, 19.986], [3.524, 3.605, 19.838], [4.933, 3.605, 18.415], [7.633, 5.37, 19.489], [2.13, 7.113, 23.602], [4.573, 3.6, 23.648], [0.759, 3.612, 22.129], [2.403, 5.392, 19.506], [8.786, 7.076, 19.602], [10.142, 5.36, 21.834], [4.944, 10.626, 18.449], [2.166, 8.858, 21.64], [1.02, 10.627, 19.909], [5.101, 7.042, 16.13], [6.306, 1.838, 17.94], [7.414, 8.86, 21.635], [10.272, 7.098, 18.168], [10.14, 8.862, 21.828], [1.031, 7.115, 19.941], [2.169, 5.363, 21.647], [8.672, 8.861, 23.217], [3.422, 1.853, 23.225], [7.664, 1.864, 19.509], [3.533, 7.13, 19.616], [7.416, 5.368, 21.631], [2.392, 1.85, 19.531], [4.573, 10.603, 23.65], [9.005, 8.898, 17.902], [9.819, 10.611, 23.643], [8.669, 1.861, 23.214], [7.413, 1.861, 21.628], [1.027, 1.94, 18.017], [6.281, 7.107, 19.896], [10.141, 1.864, 21.83], [4.886, 1.854, 21.828], [3.819, 1.85, 18.002], [3.784, 5.262, 17.955], [4.891, 5.357, 21.837], [3.422, 8.853, 23.226], [6.246, 3.564, 19.966], [5.006, 7.066, 18.139], [8.669, 5.36, 23.217], [10.255, 10.619, 18.193], [6.003, 10.606, 22.118], [1.02, 3.593, 20.014], [3.544, 10.608, 19.866], [1.039, 8.839, 18.003], [2.166, 1.865, 21.64], [4.889, 8.854, 21.835], [9.0, 5.21, 17.848], [7.379, 7.112, 23.596], [8.79, 3.617, 19.837], [0.76, 7.111, 22.125], [6.008, 7.107, 22.122], [3.425, 5.354, 23.23], [10.252, 3.616, 18.452], [9.016, 1.975, 17.877], [6.271, 5.269, 18.017], [10.155, 7.154, 16.121], [8.753, 5.459, 15.513], [7.617, 1.842, 15.838], [1.757, 8.876, 15.565], [0.716, 2.191, 15.375], [7.824, 7.203, 12.694], [6.27, 8.959, 17.998], [5.199, 9.165, 15.433], [4.881, 4.886, 15.242], [9.28, 0.306, 12.247], [8.761, 8.977, 15.506], [8.768, 10.644, 19.66], [3.774, 9.002, 17.887]]}, "run_times": ["melt and quench of 2 cells with the learned potential PET-MAD, 64 runs (156 atoms): 1,839 to 5,260 s each on 4 vCPUs (AMD EPYC, Intel Xeon).", "r²SCAN relaxation, 122 runs (156 atoms): 89 to 1,435 s each on 16 vCPUs (AMD EPYC, Intel Xeon).", "HSE06 single point, 4 runs (156 atoms): 441 to 870 s each on 16 vCPUs (AMD EPYC, Intel Xeon)."]}